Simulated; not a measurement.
{"material": "amorphous Si₄₉H₂₀N₁₈C₁₃ at 1.963 g/cm³", "family": "covalent amorphous films", "design": {"base": "Si", "second": "H", "second_percent": 20, "third": "N", "third_percent": 18, "fourth": "C", "fourth_percent": 13, "packing": 79}, "nominal_atomic_percent": {"C": 13.0, "H": 20.0, "N": 18.0, "Si": 49.0}, "method": "One cell of this glass, which learned potentials quenched from the melt and DFT then relaxed. One cell's values scatter about the glass's. Springs hindered gas molecules from forming while it was hot, and where there is Si they also hinder any O from bonding to C or H. The density is an input. So fast a quench leaves far more dangling bonds than a real film has, and the composition may really crystallise or unmix. VASP then calculated the cells in r²SCAN+rVV10 at one k-point, without spin. A cell counts as relaxed if no force is over 0.15 eV/Å. A learned potential proposes how the ions follow a strain or a field, and directions in which it slides are pinned. That can leave one cell's modulus a fifth too high. The moduli are Voigt's averages, an upper bound. Neighbours are counted within 0.4 Å of the sum of their covalent radii but not across four-membered rings, and their means are over the atoms other than hydrogen. The mean bond length averages each kind of bond's median, and leaves out bonds to hydrogen. The formation energy is from the elements' crystals and molecules, whose runs had their own cutoff and k-meshes, with no correction. The electrons' responses are plain r²SCAN's. The spectrum is of independent electrons on a finer mesh, with the empty bands raised by HSE06's shift. The index is at 633 nm, from ε∞ in a finite field, with that spectrum's dispersion. A defect's absorption can pull a cell's index below √ε∞.", "check_against_measurements": {"summary": "Against measurements on deposited films, at their measured densities, this method's mean error, and its root-mean-square error in a change, were: Young's modulus 15% high and 31% (9 cases, and 4 with no value); index 31% high and 76% (10 cases, and 7 with no value); dielectric constant κ 4% low and 23% (13 cases, and 1 with no value). Over amorphous materials of all sorts, they were 1% high and 2% for 50 bond lengths, and 1% high and 13% for 53 coordination numbers. The index did no better than predicting no change. No formation energy or thermal conductivity was compared.", "properties": {"Young's modulus": {"bar": "missed, with an error in a change of 31%, against a bar of 22% and 143% for predicting no change", "least_change_taken_as_resolved": "37%"}, "dielectric constant κ": {"bar": "missed, with an error in a change of 23%, against a bar of 15% and 40% for predicting no change", "least_change_taken_as_resolved": "27%"}, "mean bond length": {"bar": "missed, with an error in a change of 2.7% among films, against a bar of 2% and 22% for predicting no change", "least_change_taken_as_resolved": "4%"}, "mean coordination number": {"bar": "missed, with an error in a change of 13% (15% among films), against a bar of 10% and 69% for predicting no change", "least_change_taken_as_resolved": "17%"}}, "failed": {"refractive index": "an error in a change of 76%, against a bar of 3.5% and 18% for predicting no change"}}, "atoms_in_the_cell": {"C": 15, "H": 24, "N": 20, "Si": 57}, "density_g_per_cm3": 1.963, "youngs_modulus_gpa": 84.004, "mean_coordination": 3.674, "mean_bond_length_angstrom": 1.965, "formation_energy_ev_per_atom": -0.141, "pressure_gpa": -2.505, "bulk_modulus_gpa": 47.27, "shear_modulus_gpa": 34.891, "failures": [], "structure_from_the_learned_potential": {"cubic_cell_side_angstrom": 12.083, "positions_angstrom": {"C": [[7.011, 9.743, 1.135], [1.118, 7.781, 0.904], [2.734, 11.822, 11.367], [0.091, 10.83, 0.321], [6.277, 7.082, 11.68], [1.064, 4.662, 0.533], [5.413, 10.317, 10.558], [3.596, 0.498, 4.039], [3.919, 8.883, 0.729], [3.881, 7.742, 9.723], [4.774, 12.006, 0.99], [8.399, 8.997, 10.713], [3.344, 2.94, 11.729], [0.755, 3.72, 9.779], [8.034, 0.093, 1.777]], "H": [[0.694, 11.738, 9.439], [6.593, 12.0, 8.585], [3.451, 9.292, 6.739], [4.848, 2.861, 4.905], [6.959, 8.605, 6.215], [5.288, 3.206, 8.544], [11.517, 7.689, 6.249], [6.492, 5.754, 3.295], [9.201, 9.929, 3.028], [4.568, 10.22, 5.003], [2.894, 2.454, 8.44], [7.777, 2.105, 11.878], [4.765, 9.807, 7.947], [11.442, 8.22, 3.087], [11.058, 1.333, 4.236], [4.803, 8.93, 1.384], [10.967, 8.506, 8.457], [7.534, 7.785, 4.116], [8.774, 0.01, 4.519], [5.533, 0.13, 5.981], [8.055, 2.785, 1.842], [7.469, 1.908, 3.918], [2.791, 10.812, 8.801], [7.366, 2.595, 9.588]], "N": [[5.265, 1.313, 10.343], [6.552, 8.174, 8.788], [10.003, 0.736, 11.949], [6.289, 11.6, 3.589], [1.889, 0.147, 2.101], [1.439, 9.339, 10.426], [0.633, 1.7, 12.059], [10.969, 5.937, 1.963], [10.899, 5.464, 11.053], [3.533, 5.981, 11.97], [9.682, 3.822, 9.27], [1.442, 8.117, 7.837], [11.59, 5.937, 8.219], [10.91, 8.514, 11.331], [10.525, 3.364, 0.801], [5.759, 4.203, 10.917], [8.033, 6.006, 9.975], [7.529, 11.797, 11.073], [1.3, 6.599, 10.312], [8.349, 4.619, 11.977]], "Si": [[5.095, 5.861, 6.78], [3.079, 6.344, 5.511], [8.723, 10.397, 1.7], [11.342, 4.901, 0.59], [1.86, 10.978, 9.949], [1.651, 4.647, 6.237], [11.442, 4.84, 6.803], [8.298, 0.775, 0.105], [9.431, 8.597, 0.153], [2.347, 8.424, 6.298], [0.089, 5.478, 9.801], [9.555, 5.453, 2.955], [4.039, 5.973, 8.917], [5.099, 9.069, 9.174], [7.415, 7.587, 10.142], [6.175, 11.972, 10.001], [6.69, 7.517, 7.188], [10.566, 11.212, 11.835], [3.675, 2.336, 4.158], [11.875, 7.576, 7.675], [6.305, 11.392, 1.859], [4.405, 7.448, 11.577], [3.601, 3.014, 1.62], [11.122, 2.776, 9.546], [1.652, 3.232, 8.174], [4.008, 1.152, 11.509], [8.969, 3.515, 7.662], [7.57, 6.755, 3.053], [1.751, 9.5, 4.067], [2.325, 6.441, 3.265], [9.61, 5.411, 5.376], [2.016, 7.988, 9.509], [7.75, 0.498, 3.572], [8.933, 3.838, 1.33], [11.788, 2.312, 7.249], [1.521, 3.254, 4.356], [0.107, 7.139, 2.394], [1.477, 3.151, 11.517], [0.251, 1.377, 5.009], [7.112, 10.147, 11.385], [1.253, 0.098, 0.483], [0.399, 9.114, 11.835], [7.188, 7.867, 1.064], [10.071, 9.642, 10.137], [4.095, 10.613, 11.97], [4.052, 4.588, 10.994], [1.811, 11.85, 3.846], [2.54, 8.41, 2.003], [6.966, 5.371, 11.273], [5.934, 2.837, 9.82], [11.034, 2.066, 11.811], [5.0, 11.606, 4.733], [1.902, 4.383, 2.236], [3.535, 0.667, 2.169], [7.743, 5.46, 6.776], [1.786, 6.282, 11.984], [9.331, 4.999, 10.514]]}}, "structure_relaxed_by_dft": {"cubic_cell_side_angstrom": 12.083, "positions_angstrom": {"C": [[6.984, 9.734, 1.137], [1.118, 7.781, 0.913], [2.719, 11.833, 11.365], [0.092, 10.818, 0.314], [6.269, 7.075, 11.663], [1.053, 4.664, 0.541], [5.392, 10.325, 10.547], [3.623, 0.542, 4.041], [3.915, 8.892, 0.711], [3.878, 7.722, 9.717], [4.764, 12.024, 0.974], [8.385, 8.986, 10.726], [3.351, 2.951, 11.731], [0.763, 3.711, 9.784], [8.024, 0.074, 1.757]], "H": [[0.639, 11.74, 9.453], [6.568, 11.989, 8.55], [3.479, 9.271, 6.735], [4.809, 2.859, 5.178], [6.986, 8.695, 6.239], [5.211, 3.235, 8.543], [11.537, 7.674, 6.234], [6.455, 5.676, 3.272], [9.157, 9.925, 3.013], [4.584, 10.225, 4.987], [2.923, 2.468, 8.447], [7.773, 2.123, 11.86], [4.752, 9.808, 7.943], [11.447, 8.219, 3.117], [11.079, 1.38, 4.146], [4.819, 8.965, 1.341], [11.003, 8.487, 8.486], [7.425, 7.73, 4.141], [8.831, 12.046, 4.464], [5.541, 0.122, 6.0], [8.053, 2.787, 1.857], [7.532, 1.914, 3.899], [2.76, 10.845, 8.785], [7.349, 2.628, 9.483]], "N": [[5.271, 1.318, 10.333], [6.538, 8.161, 8.788], [10.003, 0.731, 11.966], [6.302, 11.628, 3.58], [1.878, 0.06, 2.131], [1.441, 9.34, 10.422], [0.635, 1.697, 0.012], [10.945, 5.957, 1.952], [10.899, 5.472, 11.051], [3.528, 5.977, 11.983], [9.698, 3.801, 9.291], [1.459, 8.072, 7.839], [11.598, 5.908, 8.209], [10.891, 8.537, 11.329], [10.526, 3.365, 0.802], [5.759, 4.205, 10.902], [8.047, 6.002, 9.969], [7.513, 11.796, 11.067], [1.296, 6.594, 10.319], [8.347, 4.604, 11.969]], "Si": [[5.148, 5.878, 6.729], [3.103, 6.329, 5.509], [8.712, 10.356, 1.66], [11.333, 4.912, 0.587], [1.829, 10.991, 9.945], [1.663, 4.651, 6.238], [11.434, 4.799, 6.783], [8.285, 0.781, 0.097], [9.418, 8.514, 0.177], [2.371, 8.394, 6.316], [0.087, 5.467, 9.803], [9.544, 5.46, 2.951], [3.996, 5.941, 8.882], [5.079, 9.065, 9.172], [7.412, 7.578, 10.134], [6.168, 11.97, 9.976], [6.703, 7.564, 7.165], [10.559, 11.207, 11.884], [3.794, 2.414, 4.172], [11.884, 7.548, 7.668], [6.296, 11.395, 1.852], [4.399, 7.446, 11.569], [3.526, 2.952, 1.672], [11.142, 2.764, 9.57], [1.689, 3.262, 8.169], [4.017, 1.158, 11.508], [8.989, 3.47, 7.692], [7.508, 6.716, 3.055], [1.769, 9.509, 4.101], [2.362, 6.434, 3.257], [9.668, 5.577, 5.34], [2.023, 7.983, 9.516], [7.785, 0.49, 3.553], [8.931, 3.841, 1.332], [11.797, 2.342, 7.236], [1.576, 3.264, 4.339], [0.111, 7.139, 2.411], [1.48, 3.15, 11.527], [0.251, 1.414, 4.957], [7.092, 10.143, 11.389], [1.254, 0.084, 0.515], [0.403, 9.106, 11.837], [7.109, 7.858, 1.088], [10.042, 9.655, 10.177], [4.084, 10.626, 11.961], [4.054, 4.593, 11.004], [1.838, 11.872, 3.884], [2.568, 8.397, 2.003], [6.97, 5.365, 11.263], [5.917, 2.845, 9.785], [11.037, 2.063, 11.826], [5.021, 11.623, 4.733], [1.886, 4.392, 2.243], [3.506, 0.664, 2.165], [7.786, 5.494, 6.77], [1.779, 6.279, 12.0], [9.336, 4.991, 10.514]]}}, "run_times": ["melt and quenches on learned NEPs in LAMMPS, and an anneal on PET-MAD-S 1.6, 6 runs (115 to 116 atoms): 4,613 to 6,545 s each on 4 vCPUs (AMD EPYC).", "r²SCAN+rVV10 relaxation in VASP, 6 runs (115 to 116 atoms): 504 to 2,557 s each on 16 vCPUs (AMD EPYC, Intel Xeon).", "r²SCAN response to a field in VASP, 2 runs (116 atoms): 2,012 to 2,351 s each on 16 vCPUs (AMD EPYC).", "r²SCAN response to a field in VASP (again, by damped steps, as the Born charges had missed their sum rule), 2 runs (116 atoms): 5,787 to 8,835 s each on 16 vCPUs (AMD EPYC).", "r²SCAN+rVV10 force constants in VASP, 2 runs (116 atoms): 823 to 1,240 s each on 16 vCPUs (AMD EPYC, Intel Xeon).", "r²SCAN+rVV10 elastic constants in VASP, 6 runs (115 to 116 atoms): 919 to 1,799 s each on 16 vCPUs (AMD EPYC, Intel Xeon).", "HSE06 levels in VASP, 4 runs (115 to 116 atoms): 157 to 860 s each on 16 vCPUs (AMD EPYC).", "r²SCAN optical spectrum in VASP, 4 runs (115 to 116 atoms): 518 to 929 s each on 16 vCPUs (AMD EPYC, Intel Xeon).", "r²SCAN response to a field in VASP, with no result, 2 runs: 70 to 203 s each on 16 vCPUs (AMD EPYC, Intel Xeon)."]}